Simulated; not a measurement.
{"formula": "BiMn2O5", "space_group": "Pbam", "property": "the elastic constants, and the bulk, shear and Young's moduli", "method": {"name": "small strains, starting from the crystal as relaxed in PBE+D3", "program": "our DFT code", "run_in": "PBE+D3", "as_run": ["Our DFT code strained the relaxed crystal, in PBE+D3."], "by_quantity": ["bulk modulus: PBE+D3, Hill's mean"], "in_general": "The cell is strained slightly along each independent direction, its atoms are relaxed, and the elastic constants are read from the stresses, in the ground state's own method and magnetic order. The moduli are Hill's means for a dense polycrystal at 0 K. They say how a perfect crystal gives at first, and nothing of when it yields or breaks. Our DFT code, VASP or ABINIT gives the forces and stresses, and our own scripts fit the constants to them. Outside our DFT code they also relax the atoms, and they correct VASP's stress for its cutoff."}, "notes": ["Our DFT code strained the relaxed crystal, in PBE+D3."], "structure": {"cell": {"a": 7.502, "b": 8.589, "c": 5.737}, "sites": [["Bi", "4g", 0.1524, 0.3311, 0], ["Mn", "4e", 0, 0, 0.2605], ["Mn", "4h", 0.0975, 0.6474, 0.5], ["O", "4f", 0, 0.5, 0.285], ["O", "4g", 0.1557, 0.0537, 0], ["O", "4h", 0.1489, 0.0709, 0.5], ["O", "8i", 0.1085, 0.7974, 0.2547]], "relaxed_in": "PBE+D3", "starting_structure": "a measured one from the Crystallography Open Database"}, "values": {"bulk_modulus_in_GPa": 146, "shear_modulus_in_GPa": 71, "Young's_modulus_in_GPa": 184}, "notes_on_the_results": {"notes": ["Elastic constants in GPa (atoms relaxed under strains of about 1%, x along a and y in the plane of a and b): C₁₁ = 169, C₁₂ = 106, C₁₃ = 91.6, C₂₂ = 300, C₂₃ = 117, C₃₃ = 271, C₄₄ = 79.1, C₅₅ = 73.7, C₆₆ = 68.2.", "A polycrystal, by Hill's mean: bulk modulus 146 GPa, shear modulus 71.3 GPa, Young's modulus 184 GPa, Poisson's ratio 0.29."]}, "run_times": {"this_calculation": ["Our DFT code, PBE+D3 relaxation in a fixed cell for the elastic constants, 7 runs (64 atoms, 105 k-points, spin-polarised): from 1.7 min (1 step) to 7.8 min (6 steps) on 16 vCPUs, summing to 42 min."]}}